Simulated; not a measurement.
{"formula": "BaZnPF", "space_group": "P4/nmm", "property": "point defect", "of": {"defect": "Ba vacancy"}, "method": {"name": "HSE06 supercell at one k-point, with the atoms held where r²SCAN left them after a search in PBEsol, and corrected for its size", "program": "VASP 6.6.1, with our DFT code for the band gap and the permittivities, and pydefect 0.10.1 for the correction"}, "notes": ["Charges from +2 to −2 were calculated, in a supercell of 64 atoms whose images lie 11.7 Å apart. There, at one mean-value k-point, away from Γ, VASP relaxed 19 defect structures with PBEsol, and then, with r²SCAN, the best at each charge that the defect held. A relaxation stops, often at its first step in the second functional, once it is predicted to gain under 4 meV more in the first or 8 meV in the second, and that gain is counted. One that runs out of steps may have up to 50 meV left. The size correction (after Kumagai and Oba) uses a static permittivity of 12.8 to 17.4 by axis.", "A shallow level's depth isn't the hybrid's own, since the model takes its mass and permittivity from the study in r²SCAN."], "caution": "Some of these results are doubtful; see the notes after them.", "structure": {"origin_choice": 2, "cell": {"a": 4.141, "c": 9.497}, "sites": [["Ba", "2c", 0.25, 0.25, 0.3312], ["Zn", "2a", 0.75, 0.25, 0], ["P", "2c", 0.25, 0.25, 0.8531], ["F", "2b", 0.75, 0.25, 0.5]], "relaxed_in": "r²SCAN", "starting_structure": "a measured one from the Crystallography Open Database"}, "values": {"host_band_gap_eV": 1.23, "stable_charges": [0, -1, -2], "transition_levels": [{"charges": "0/-1", "above_valence_band_eV": 0.05, "below_conduction_band_eV": 1.18, "kind": "shallow acceptor"}, {"charges": "-1/-2", "above_valence_band_eV": 0.19, "below_conduction_band_eV": 1.04, "kind": "shallow acceptor"}]}, "ground_state": {"method": "r²SCAN", "program": "our DFT code", "energy_above_hull_meV_per_atom": 0, "magnetic_order": "none"}, "notes_on_the_results": {"notes": ["VASP then ran HSE06 on three of the defect's structures and on the perfect cell, with the atoms held. Those are the states that were stable in r²SCAN or might become so, and the hybrid hasn't tested any other charge. The valence-band top is the perfect cell's highest level, moved by r²SCAN's step from its k-point to the true top, and the gap of 1.2 eV is HSE06's by our DFT code.", "As the Fermi level rises through the gap, the defect's charge goes from 0 to −1, then −2. (0/−1) is shallow: no deeper state of its hole was found, and a hydrogen-like model with a calculated band mass of 0.86 free-electron masses binds it by roughly 0.047 eV. (−1/−2) is shallow: no deeper state of its hole was found, and a hydrogen-like model with a calculated band mass of 0.86 free-electron masses binds it by roughly 0.19 eV. No positive state was found to be stable in the gap.", "Counting from the valence-band top, the study from r²SCAN's energies, in the same gap, has (0/−1) shallow, about 0.047 eV from the valence-band top by a hydrogen-like model; (−1/−2) shallow, about 0.19 eV from the valence-band top by a hydrogen-like model.", "At a charge of −2, its 4 nearest F (at first 2.62 Å away) move about 0.2 Å outwards.", "In HSE06 some of the charge is in a band at a charge of −1, so that state is left out.", "At a charge of +2 and 0 at least one starting structure didn't settle, or rearranged the whole cell, and is left out. At a charge of 0 or above, the vacancy's holes can bond the anions around it in many ways. So further starting structures brought those anions together, or moved one towards the empty site. The most promising new structures, if any, were also relaxed in r²SCAN, and count where it finds them clearly lower. A still lower one isn't ruled out.", "These further numbers aren't settled. A state at a charge of −1 isn't counted, since some of the charge is in a band. If it is counted, then by HSE06's own states, at 0, −1 and −2, (−1/−2) lies 0.34 eV above the valence-band top. The energy of so spread a hole depends on the cell. At its one k-point, the perfect crystal's highest filled level lies 0.06 eV below the valence-band top, and the hole gains up to 0.10 eV by exchange with itself.", "The remaining notes are on the crystal's structure and ground state.", "At its size, the gap in r²SCAN is typically 20 to 40% too narrow, by our tests, and can be under half the real one."], "on_the_method": {"known_error": "This sort of defect wasn't checked systematically, but donors' levels deeper than 0.1 eV were 0.3 eV from measured ones on average, and anion vacancies' 0.5 eV."}}, "run_times": {"this_property": ["Our DFT code, r²SCAN single point (8 atoms, 64 k-points): 8 s on 4 vCPUs (AMD EPYC).", "Our DFT code, HSE06 single point (8 atoms, 147 k-points): 25 s on 16 vCPUs (Intel Xeon).", "Our DFT code, r²SCAN single point with band energies (8 atoms, 147 k-points, bands at 4 k-points): 6 s on 4 vCPUs (Intel Xeon).", "Our DFT code, r²SCAN DFPT Γ-point phonons, permittivity and Born charges with their ground state (8 atoms, 256 k-points, further k-points of its own for the field's response): 48 s on 16 vCPUs (AMD EPYC).", "pydefect, finite-size charge corrections, 14 runs: 2 to 4 s each on 4 vCPUs, summing to 33 s.", "Its runs, timed or not, include those on the perfect crystal, and the semilocal search for the defect's structures."]}}